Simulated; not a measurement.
{"material": "Fm-3m PtSn₂(111) on R-3m PtTe(0001)", "family": "joints between two conductors", "design": {"substrate": "PtTe", "film": "PtSn2", "fit": 1}, "method": "One abrupt interface between two stoichiometric slabs in vacuum, at 0 K, with the film strained to the substrate. Each crystal was relaxed beforehand in r²SCAN+rVV10 in VASP. The learned potential PET-MAD ranked its faces and endings, and with D3 chose the arrangement, and but for a ferromagnet set the film's thinning and inner displacements and each slab's far face, which DFT holds as they are. r²SCAN+rVV10 in our DFT code (PAW, 480 eV, dipole correction) relaxed up to 6 Å on each side of the interface, and the same atoms of each slab alone, for up to three pairs of endings. The values are those of the pair with the highest work of separation less what its two cuts cost in the potential.", "check_against_measurements": {"summary": "The works were compared with published values for 30 pairs. The 6 pairs of solid elements, whose values rest on estimated surface energies, were 0.27 J/m² off (root mean square), but the 24 of a metal on a carbide, nitride or boride, mostly measured as liquid drops and then raised by 28% (the median by which the solid metals' calculated surface energies exceed their liquids' measured surface tensions), were 1.3 J/m² too high on average, and their differences hardly beat predicting none (1.15 against 1.26 J/m²). The work functions of 41 faces, nearly all of elements, were 0.31 eV off, and 0.11 eV too low on average. Works between other compounds, and the distance, are unchecked. About a fifth of the library was added after this comparison: most of its magnets, ordered alloys and semimetals, every crystal of over 24 atoms, and those with Pr, Nd or a noble gas.", "properties": {"work of separation": {"bar": "missed, with an error in a change of 1.18 J/m², against a bar of 0.45 and 1.44 for predicting no change", "least_change_taken_as_resolved": "1.45 J/m²"}, "contact potential": {"bar": "missed, with an error in a change of 0.41 eV, against a bar of 0.30 and 0.82 for predicting no change", "least_change_taken_as_resolved": "0.45 eV"}}}, "warnings": ["Nothing tests whether the two crystals would react, or whether this interface could be grown. Other faces, endings or oxygen contents can give very different values."], "substrate": {"formula": "PtTe", "space_group": "R-3m", "lattice_lengths_A": [3.96, 3.96, 20.328], "face": "(0001)", "cells_in_the_ending": 1, "outer_planes_before_relaxing": "Te, Pt at 1.2 Å, Pt at 2.7 Å", "bare_work_function_eV": 4.78}, "film": {"formula": "PtSn2", "space_group": "Fm-3m", "lattice_lengths_A": [6.455, 6.455, 6.455], "face": "(111)", "cells_in_the_ending": 1, "outer_planes_before_relaxing": "Sn, Pt at 0.9 Å, Sn at 1.9 Å", "bare_work_function_eV": 4.33}, "fit": "3 cells of PtSn₂(111) on 4 of PtTe(0001), with [11-2] along [1-210], in 54.3 Å² and 68 atoms; the film is strained by +0.2% and +0.2% in the plane and −0.1% along its normal", "values": {"work_of_separation_J_per_m2": 0.66, "shortest_distance_across_A": 2.96, "contact_potential_eV": -0.45}, "standard_errors": {}, "definitions": {"work_of_separation_J_per_m2": "The energy to part the interface into two relaxed slabs, with the film still strained.", "shortest_distance_across_A": "The shortest distance between an atom of the substrate and one of the film.", "contact_potential_eV": "The film's work function less the substrate's, on the bare faces that join."}, "search": ["the learned potential PET-MAD, with D3's dispersion, relaxed 32 placings, and has a work of separation of 0.74 J/m² for this one", "PtTe ends, before relaxing and in one cell of its face, in Te, Pt at 1.2 Å, Pt at 2.7 Å", "PtSn₂ ends, before relaxing and in one cell of its face, in Sn, Pt at 0.9 Å, Sn at 1.9 Å"], "other_endings": [], "bonding": "shortest distance across 2.96 Å (Sn–Te, the film's atom first); contacts within 1.17 times their covalent radii and 0.7 Å of both atoms' shortest: Sn–Te 3.7 per nm² at 2.96–3.10 Å", "structure": {"cell_A": [[7.92, 0.0, 0.0], [-3.96, 6.859, 0.0], [0.0, 0.0, 40.32]], "symbols": "Te Pt Pt Te Te Pt Pt Te Te Pt Pt Te Te Pt Pt Te Te Pt Pt Te Te Pt Pt Te Te Pt Pt Te Te Pt Pt Te Sn Pt Sn Sn Pt Sn Sn Pt Sn Sn Pt Sn Sn Pt Sn Sn Pt Sn Sn Pt Sn Sn Pt Sn Sn Pt Sn Sn Pt Sn Sn Pt Sn Sn Pt Sn", "substrate_atoms": 32, "positions_from_the_learned_potential_A": [[1.97, 3.43, 6.92], [-0.01, 2.28, 8.15], [1.98, 1.14, 9.64], [7.92, 0.0, 10.89], [0.0, 2.28, 13.62], [1.98, 1.14, 14.87], [1.97, 3.43, 16.34], [-0.02, 2.29, 17.64], [-0.01, 6.86, 6.92], [-1.99, 5.71, 8.15], [-0.0, 4.57, 9.64], [5.94, 3.43, 10.89], [-1.99, 5.7, 13.62], [-0.01, 4.56, 14.88], [3.96, 0.01, 16.34], [-1.98, 5.73, 17.54], [5.93, 3.43, 6.92], [3.95, 2.28, 8.15], [5.94, 1.14, 9.64], [3.96, 0.0, 10.89], [3.95, 2.29, 13.62], [5.94, 1.15, 14.88], [5.92, 3.4, 16.35], [3.96, 2.26, 17.64], [3.95, 6.86, 6.92], [1.97, 5.71, 8.15], [3.96, 4.57, 9.64], [1.98, 3.43, 10.89], [1.97, 5.73, 13.63], [3.95, 4.58, 14.88], [-0.01, 0.01, 16.35], [1.98, 5.7, 17.6], [3.29, 6.44, 33.4], [0.65, 1.88, 32.3], [5.93, 1.88, 31.53], [0.64, 1.88, 29.6], [5.92, 1.88, 28.69], [3.28, 6.45, 27.76], [5.92, 1.88, 25.9], [3.28, 6.46, 24.97], [0.65, 1.88, 24.03], [3.26, 6.48, 22.14], [0.67, 1.86, 21.27], [5.83, 1.87, 20.23], [3.29, 1.87, 33.4], [4.61, 4.16, 32.3], [1.97, 4.16, 31.53], [4.6, 4.17, 29.6], [1.96, 4.17, 28.69], [3.28, 1.88, 27.76], [1.96, 4.17, 25.9], [3.28, 1.88, 24.98], [4.6, 4.18, 24.06], [3.31, 1.9, 22.17], [4.61, 4.18, 21.34], [2.0, 4.2, 20.3], [-0.67, 4.16, 33.4], [0.65, 6.45, 32.3], [-1.99, 6.45, 31.53], [0.64, 6.45, 29.6], [-2.0, 6.45, 28.69], [-0.68, 4.17, 27.76], [-2.0, 6.45, 25.9], [-0.67, 4.15, 24.97], [0.63, 6.45, 24.07], [-0.67, 4.11, 22.14], [0.63, 6.44, 21.36], [-1.97, 6.43, 20.41]], "relaxed_positions_A": [[1.97, 3.43, 6.92], [-0.01, 2.28, 8.15], [1.98, 1.14, 9.64], [7.92, 0.0, 10.89], [0.03, 2.23, 13.64], [1.99, 1.1, 14.89], [1.99, 3.38, 16.37], [-0.01, 2.26, 17.63], [-0.01, 6.86, 6.92], [-1.99, 5.71, 8.15], [-0.0, 4.57, 9.64], [5.94, 3.43, 10.89], [-1.95, 5.65, 13.65], [0.01, 4.52, 14.9], [3.98, -0.04, 16.37], [-1.97, 5.68, 17.54], [5.93, 3.43, 6.92], [3.95, 2.28, 8.15], [5.94, 1.14, 9.64], [3.96, 0.0, 10.89], [3.98, 2.24, 13.66], [5.95, 1.1, 14.9], [5.93, 3.36, 16.37], [3.97, 2.22, 17.64], [3.95, 6.86, 6.92], [1.97, 5.71, 8.15], [3.96, 4.57, 9.64], [1.98, 3.43, 10.89], [2.0, 5.68, 13.65], [3.97, 4.54, 14.89], [0.0, -0.02, 16.39], [1.99, 5.67, 17.6], [3.32, 6.5, 33.46], [0.68, 1.93, 32.36], [5.96, 1.93, 31.59], [0.68, 1.93, 29.66], [5.96, 1.93, 28.75], [3.32, 6.51, 27.82], [5.96, 1.93, 25.95], [3.32, 6.5, 25.01], [0.67, 1.91, 24.05], [3.28, 6.54, 22.18], [0.69, 1.92, 21.34], [5.84, 1.91, 20.28], [3.32, 1.93, 33.46], [4.64, 4.22, 32.36], [2.0, 4.22, 31.59], [4.64, 4.22, 29.66], [2.0, 4.22, 28.75], [3.32, 1.93, 27.82], [2.0, 4.22, 25.95], [3.31, 1.94, 25.04], [4.63, 4.2, 24.08], [3.32, 1.95, 22.23], [4.63, 4.24, 21.39], [2.02, 4.24, 20.35], [-0.64, 4.21, 33.46], [0.68, 6.5, 32.36], [-1.96, 6.5, 31.59], [0.68, 6.51, 29.66], [-1.96, 6.51, 28.75], [-0.64, 4.22, 27.82], [-1.96, 6.51, 25.95], [-0.65, 4.2, 25.02], [0.65, 6.48, 24.1], [-0.65, 4.18, 22.18], [0.63, 6.49, 21.43], [-1.96, 6.49, 20.39]], "largest_force_eV_per_A": 0.016}, "run_times": ["structure search with the learned potential PET-MAD and D3 (68 atoms): 79 s on 16 vCPUs (Intel Xeon).", "r²SCAN+rVV10 relaxation of a slab in our DFT code, 3 runs (32 to 68 atoms): 21 to 137 s each on 16 vCPUs (AMD EPYC, Intel Xeon).", "r²SCAN+rVV10 single point of a slab in our DFT code, 3 runs (32 to 68 atoms): 48 to 219 s each on 16 vCPUs (AMD EPYC, Intel Xeon)."]}